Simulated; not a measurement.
{"formula": "InGeS3", "space_group": "P-31m", "property": "electric field gradients and quadrupole couplings", "method": {"name": "r²SCAN+rVV10", "program": "dft", "known_error": "In our tests on 74 crystals, 83 quadrupole couplings of various elements lay typically 10% from the measured ones, and within 25% four times in five, though small ones can be far off."}, "notes": ["The gradients are for atoms at rest. Vzz is the tensor's principal value of largest size. A coupling is the size of eQVzz/h, for the isotope's tabulated quadrupole moment Q (Stone, IAEA, INDC(NDS)-0833, 2021).", "Spin–orbit coupling is left out, which can move the gradients at and beside In. In our tests it moved some heavy elements' by next to nothing, and Bi's in Bi₂Se₃ by over half.", "The remaining notes are on the crystal's structure and ground state.", "The gap in r²SCAN+rVV10 is typically 20 to 30% too narrow, by our tests."], "values": {"sites": {"In": {"Vzz_1e21_V_per_m2": -1.85, "asymmetry": 0.0, "Vzz_axis": "along c", "isotope": "115In", "quadrupole_coupling_size_MHz": 34.5, "highest_NQR_line_MHz": 5.75}, "Ge": {"Vzz_1e21_V_per_m2": -7.58, "asymmetry": 0.0, "isotope": "73Ge", "quadrupole_coupling_size_MHz": 35.9, "highest_NQR_line_MHz": 5.99}, "S": {"Vzz_1e21_V_per_m2": 10.8, "asymmetry": 0.03, "isotope": "33S", "quadrupole_coupling_size_MHz": 18.1, "highest_NQR_line_MHz": 9.06}}}, "structure": {"cell": {"a": 6.298, "c": 6.548}, "sites": [["In", "2c", "1/3", "2/3", 0], ["Ge", "2e", 0, 0, 0.1782], ["S", "6k", 0.3433, 0, 0.2581]], "relaxed_in": "r²SCAN+rVV10", "starting_structure": "a calculated one from the Alexandria database"}, "ground_state": {"method": "r²SCAN+rVV10", "program": "dft", "energy_above_hull_meV_per_atom": 0, "magnetic_order": "none"}, "notes_on_the_results": {"notes": ["By Löwdin's projections, In's p orbital along the axis of Vzz holds 0.53 electrons, and the two across it 0.51 each on average. These counts move charge from anions to cations, so they compare only between sites with like neighbours, and to about 0.03 electron. So small an imbalance says little about the gradient."]}, "run_times": {"this_property": ["r²SCAN+rVV10 single point with electric field gradients (10 atoms, 192 k-points): 6 s on 4 vCPUs (AMD EPYC).", "r²SCAN+rVV10 single point (10 atoms, 192 k-points): 8 s on 4 vCPUs (AMD EPYC).", "Together these used 56 vCPU-seconds."]}}